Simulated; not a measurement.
{"formula": "NiCoTeO6", "space_group": "P4_2nm", "property": "magnetic ground state among collinear orders", "method": {"name": "r²SCAN+U (U = 2.4 eV on Ni and 2.3 eV on Co)", "program": "dft", "known_error": "On oxides and halides with a U in our tests, it told rightly whether a magnet has a net moment or is an antiferromagnet in 158 of 184, missed measured ordered moments by 0.3 μB on average, and gave an order to 10 of 11 that really have none. Its competing phases and elements may have used one too. Put on one zero, their energies agreed within 0.13 meV per atom in nine of ten, but about one magnetic run in fifty ended in another state."}, "notes": ["The moments are spins alone, and a site's is that within a sphere whose radius is about 0.4 of its atom's shortest bond.", "A label such as O1 counts that element's sites, in the structure's order.", "The values with spin–orbit coupling rest on a further run, with no atom moved and the spins started along c. All the others leave it out.", "In our tests on oxides, the gap in r²SCAN with a U missed measured ones by 0.5 eV on average, and was about as often too wide as too narrow."], "caution": "Some of these results are doubtful; see the notes after them.", "values": {"magnetic_order": "ferromagnetic", "kind_of_order_is_decided_in_this_method": true, "net_moment_μB_per_formula_unit": 3.0, "magnetisation_T": 0.39, "site_moments_μB": {"Ni": 1.53, "Co": 1.45, "O1": -0.05}, "with_spin_orbit": {"sizes_of_spin_moments_μB": {"Ni": 1.53, "Co": 1.45}, "net_spin_moment_μB_per_formula_unit": 3.0}, "without_it_on_the_same_k_points": {"sizes_of_spin_moments_μB": {"Ni": 1.53, "Co": 1.45}, "net_spin_moment_μB_per_formula_unit": 3.0}, "list_of_orders": [{"order": "parallel spins", "energy_meV_per_magnetic_atom": 0}, {"order": "spins opposed in all of the Co–Ni pairs at 3.00 Å, none at 3.51 Å and all at 6.00 Å", "energy_meV_per_magnetic_atom": 19.3}, {"order": "spins opposed in none of the Co–Ni pairs at 3.00 Å, 1/4 at 3.51 Å and none at 6.00 Å", "energy_meV_per_magnetic_atom": 27}, {"order": "spins opposed in none of the Co–Ni pairs at 3.00 Å, half at 3.51 Å and none at 6.00 Å", "energy_meV_per_magnetic_atom": 49}, {"order": "Co opposed to Ni (spins opposed in all of the Co–Ni pairs at 3.00 Å, all at 3.51 Å and all at 6.00 Å) (0.6 μB on Co)", "energy_meV_per_magnetic_atom": 112}]}, "structure": {"cell": {"a": 4.483, "c": 8.998}, "sites": [["Ni", "2a", 0, 0, 0], ["Co", "2a", 0, 0, 0.3334], ["Te", "2a", 0, 0, 0.6674], ["O", "4c", 0.189, 0.189, 0.4979], ["O", "4c", 0.1956, 0.1956, 0.1712], ["O", "4c", 0.202, 0.202, 0.8305]], "relaxed_in": "r²SCAN+U (U = 2.4 eV on Ni and 2.3 eV on Co)", "starting_structure": "a calculated one from the Alexandria database"}, "ground_state": {"method": "r²SCAN+U", "program": "dft", "energy_above_hull_meV_per_atom": 48}, "notes_on_the_results": {"notes": ["By their coarse meshes of k-points, the list's energies can be several meV off.", "This is the lowest state found from 20 collinear starts. The list's distances and energies, per Ni or Co atom, are from rougher runs with fewer k-points, on the structure relaxed from parallel spins. With the two compared states relaxed and with the full k-points, the best other state lies 18.1 meV per Ni or Co atom higher. The list leaves out further states, from +51 up.", "The electrons with a U may settle in several states, and this is the lowest that a search found in this cell. A run that starts from free atoms' orbitals, with high parallel spins, ends instead in another metallic state with moments of 2.7 μB. That lies 51 meV per atom above the lowest state that a search of the orbitals finds, with both on a starting guess that a learned potential had relaxed and DFT hadn't."]}}